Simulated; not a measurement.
{"formula": "C11H12OS2", "space_group": "P-1", "property": "spin–orbit splittings at the band edges", "method": {"name": "r²SCAN with spin–orbit coupling", "program": "dft", "known_error": "In our tests on 11 semiconductors with no atom heavier than tellurium, r²SCAN's split-off energies were typically 5% under the measured ones (in Carrier and Wei, arXiv:cond-mat/0403409), while its gaps are usually too narrow, and its spin splittings have had only one test against measurement (Sakano et al., arXiv:1205.3005)."}, "notes": ["The bands, and so the gap, were made self-consistent with spin–orbit coupling, with no atom moved.", "The crystal has an inversion, which with time reversal keeps every level twofold, so no band's spins are split.", "Coordinates of k are in the reciprocal axes of the conventional cell.", "The remaining notes are on the crystal's structure and ground state.", "In a crystal of molecules, the gap in r²SCAN+rVV10 was typically 35 to 45% narrower than by G₀W₀ in our tests."], "values": {"r²SCAN_gap_without_the_coupling_eV": 2.16, "r²SCAN_gap_with_the_coupling_eV": 2.16, "valence_top_at": "Γ", "conduction_bottom_at": "near k = (0.28, 0.2, −0.32)", "valence_spin_splitting_meV": 0, "valence_spin_splitting_coefficient_α_eV_Å": 0, "conduction_spin_splitting_meV": 0, "conduction_spin_splitting_coefficient_α_eV_Å": 0}, "structure": {"cell": {"a": 6.447, "b": 8.16, "c": 10.342, "alpha": 68.89, "beta": 87.64, "gamma": 79.12}, "sites": [["C", "2i", 0.0356, 0.1679, 0.1273], ["C", "2i", 0.1973, 0.6885, 0.2933], ["C", "2i", 0.2167, 0.3194, 0.2793], ["C", "2i", 0.2318, 0.5219, 0.4148], ["C", "2i", 0.2479, 0.3484, 0.4118], ["C", "2i", 0.2426, 0.1421, 0.0544], ["C", "2i", 0.253, 0.5439, 0.5413], ["C", "2i", 0.2937, 0.2027, 0.5352], ["C", "2i", 0.294, 0.3978, 0.6639], ["C", "2i", 0.3171, 0.2269, 0.66], ["C", "2i", 0.3783, 0.281, 0.041], ["H", "2i", 0.0607, 0.7009, 0.9284], ["H", "2i", 0.0563, 0.9322, 0.8714], ["H", "2i", 0.1294, 0.4416, 0.2032], ["H", "2i", 0.1873, 0.8087, 0.3213], ["H", "2i", 0.2005, 0.1527, 0.9497], ["H", "2i", 0.2383, 0.6782, 0.5424], ["H", "2i", 0.3101, 0.068, 0.5349], ["H", "2i", 0.3122, 0.4186, 0.7603], ["H", "2i", 0.2913, 0.4165, 0.9856], ["H", "2i", 0.3323, 0.0073, 0.1067], ["H", "2i", 0.3547, 0.1094, 0.7535], ["H", "2i", 0.4798, 0.7383, 0.0173], ["O", "2i", 0.1832, 0.7046, 0.1718], ["S", "2i", 0.0649, 0.1433, 0.3075], ["S", "2i", 0.4743, 0.2759, 0.2054]], "relaxed_in": "r²SCAN+rVV10", "starting_structure": "a measured one from the Crystallography Open Database"}, "ground_state": {"method": "r²SCAN+rVV10", "program": "dft", "energy_above_hull_meV_per_atom": 158, "magnetic_order": "none"}, "notes_on_the_results": {"notes": ["Without the coupling, neither edge is a threefold level that lies clear of the other bands, so no split-off energy is given.", "The remaining notes are on the crystal's structure and ground state.", "Its volume ends 6% smaller than in the measured structure from which it began. The calculation leaves out thermal and zero-point expansion."]}, "run_times": {"this_property": ["r²SCAN single point, 2 runs (52 atoms): 4 s (24 k-points) and 19 s (96 k-points) on 16 vCPUs.", "r²SCAN single point with band energies, 3 runs (52 atoms, 24 k-points): from 12 s (bands at 15 k-points) to 37 s (bands at 91 k-points) on 16 vCPUs (Intel Xeon), summing to 68 s.", "r²SCAN+SOC single point with band energies (52 atoms, 24 k-points, with a search for the band edges over many further k-points): 18 s on 16 vCPUs (AMD EPYC).", "Together these used 29 vCPU-minutes."]}}